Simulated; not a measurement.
{"title": "ZnBr₂ leaving (*Br)(*O)₂ZnBr, on bare amorphous InGaZnO₄ (after 2 HBr)", "sort": "desorption of a product", "process": "chemical etching, by neutral molecules or atoms in a vacuum, with no ions, light or solvent", "equation": "(*Br)(*O)₂ZnBr → the surface without it + ZnBr₂(g)", "notation": "A star marks an atom that is bound to the rest of the solid, a dot a dangling bond, and (g) one molecule or atom in the gas.", "surface": "bare amorphous InGaZnO₄. The surface had already been through *Zn + *O + HBr(g) → *Zn–Br + *O–H. Then came *ZnBr + *O + HBr(g) → *ZnBr–Br + *O–H. Each earlier step gave the lowest such product that a search found, whatever its barrier. A freer search of one of those steps ended with another bond broken, and the search for this step didn't start from that form, whatever its energy.", "series": [{"series": "A surface atom desorbs with its end groups (the earlier steps: 2 × HBr on one cation; what leaves with it: Br₂)", "what_changes": "the surface and its site", "here": "bare amorphous InGaZnO₄; Zn"}, {"series": "A surface atom desorbs with its end groups (the surface: bare amorphous InGaZnO₄; the earlier steps: 2 × HX on one Zn; what leaves with it: X₂; the atom: Zn)", "what_changes": "the halogen X", "here": "Br"}], "method": {"slab": "The slab was cut from a glass that the learned potential PET-MAD-S 1.6 quenched from the melt, and that r²SCAN+rVV10 relaxed to zero stress. Its lower part is held, and carries three split water molecules. That potential placed the water, and annealed the slab, and r²SCAN+rVV10 then chose among several forms. For this record DFT relaxed all but the 49 held atoms of the slab's 97 (Ga₁₂In₁₂Zn₁₂H₈O₅₁Br₂), in a periodic cell of 10.83 by 10.76 Å at 88° (1.16 nm²) that is 25 Å high. The cell's sides and the held atoms' places were set beforehand, with our DFT code, another plane-wave PAW code.", "dft": "Plane-wave PAW DFT in VASP 6.6.1, with a cutoff of 500 eV, the Γ point alone, Gaussian smearing of 0.01 eV and a dipole correction. Each gas is one molecule in a box, at the same cutoff. The PAW datasets are VASP's Br_GW, Ga_d, H_GW, In_d, O_GW_new and Zn_GW, whose projectors are applied in real space on slabs. Structures were converged on r²SCAN+rVV10's own forces, to 0.03 eV/Å unless a doubt says otherwise, by our optimiser, in which a learned potential only chooses the next point. Each energy is then a single point from a fresh start, with its total moment held at a whole number. Where a closed shell on a slab had orbitals that polarise easily, or a narrow gap, a start with opposed moments was tried too, and a triplet if that won, if the gap was narrow or, in r²SCAN+rVV10, if one atom had filled and empty levels close together. A molecule with a small gap was tried at other total moments. Other methods began from r²SCAN+rVV10's moments, and on a slab kept an open shell's total. The lowest state is given, and that search can miss a lower one. The values in HSE06-D3(BJ), rev-vdW-DF2 and RPBE are such single points on r²SCAN+rVV10's structures, and not those methods' own minima or saddles. RPBE has no dispersion term, so can put a state that dispersion binds, as it does a large adsorbed molecule, far too high. Short launches in RPBE start each run, seed its spins, and print the charges of r²SCAN+rVV10's orbitals, which they then hold still. Their energies and forces, of which VASP can warn, aren't used. HSE06's exact exchange is on VASP's coarser grid (PRECFOCK = Fast), which by an estimate puts about 1% of such cases off by 0.02 to 0.05 eV, or over 10% of a small value.", "search": "Paths were searched with the potential PET-MAD (PET-MAD-S 1.6, learned from r²SCAN without spin), with D3(BJ) added. From 1 choice of reacting atoms it relaxed 113 poses with the bonds half made, tried to climb from 9 of them to saddles, and drove the bonds from 10 other starts, and found 11 paths, repeats included. 4 of the lowest paths were then tried in DFT. The record gives the lowest, preferring those without side reactions. Each saddle has a negative curvature in DFT, and was followed down on both sides. A lower path, or another reaction altogether, may exist. Beside those counts, a second search from 24 new starts, with another learned potential, offered DFT two further paths. The lowest product was also sought by a second search, from new starts.", "zero_point_terms": "They are harmonic, from the vibrations of 16 atoms at and around the reacting bonds, with all the others held. DFT's are from central differences of 0.03 Å, which soften the turning of an X–H, so that a free H₂'s or HF's reads up to about 200i cm⁻¹. "}, "known_errors": ["This sort of step hasn't been checked against measurements. Where 17 saddles from the same search were set against experiments, mostly for small molecules on silicon and metals, r²SCAN+rVV10's energy from the gas was off by 0.38 eV on average (70% of their mean size), and too low in 16. These checks, and any counts of repeated searches, are from calculations in our DFT code, another code. The quickest 26 of 28 steps that were searched afresh in both codes had the same sort of outcome, though in one a search found only a part of the path. Their r²SCAN+rVV10 barriers and other energies differed by a mean 0.018 eV (under 2%), and by at most 0.05 eV but for two reaction energies (0.13 and 0.28 eV), whose searches probably found different products. The other 2 weren't compared.", "In a random 44 steps with a whole barrier, a harder search from another seed moved that by a mean 0.04 eV (3%), and lowered no highest saddle by over 0.05 eV, but in two it found only a barrier 0.3 or 0.5 eV (5 or 48%) higher. Of eight with a partial or stray path, it lowered one by 1.05 eV (75% of those barriers' mean). Of 11 with no barrier, it gave a saddle in one. ", "Energies are electronic ones, extrapolated to no smearing, with no zero-point, thermal or entropy terms and no spin–orbit coupling. They hold for this slab and coverage, and the slab's size wasn't varied for this case.", "A surface that earlier steps prepared may not be in its lowest form. "], "doubts": ["This is one patch of 1.2 nm² of one glass, whose sites differ from each other and from other patches'.", "Some of these results are doubtful; see the notes after them."], "reacting_bonds": {"mechanism_searched": "The reacting Zn atom and its Br₂ are drawn away from every atom that holds them. They may rest on others before they desorb.", "site_and_mechanism": "directly", "bonds_to_break": ["Zn62–O74", "Zn62–O80", "Br94–In63"]}, "outcome": "Two saddles were found on the path. The step's largest rise is from the surface before the step to the products apart. The group first moves to another site (Zn62–O66 and Zn73–Br94 formed), so the saddles are those of that move, and not of its leaving.", "values": [{"quantity": "barrier, for a move to another site", "definition": "The energy of saddle 1 less that of the surface before the step. It's the path's largest rise from a minimum to a later saddle.", "eV": {"r²SCAN+rVV10": 0.96, "HSE06-D3(BJ)": 0.95, "rev-vdW-DF2": 0.79, "RPBE": 0.6}}, {"quantity": "reverse barrier, for a move to another site", "definition": "The energy of saddle 1 less that of the path's end. It's the largest such rise on the way back from the path's end.", "eV": {"r²SCAN+rVV10": 0.35, "HSE06-D3(BJ)": 0.43, "rev-vdW-DF2": 0.36, "RPBE": 0.71}}, {"quantity": "largest rise", "definition": "Each method's own largest rise from one state to a later one, between the reactants and the products, among the states that it calculated. In r²SCAN+rVV10 it's from the surface before the step to the products apart.", "eV": {"r²SCAN+rVV10": 2.26, "HSE06-D3(BJ)": 2.23, "rev-vdW-DF2": 1.71, "RPBE": 0.6}}, {"quantity": "reaction energy", "definition": "The energy of the products apart less that of the surface before the step. It's negative where the step releases energy. The surface after is the lowest of 4 relaxed forms.", "eV": {"r²SCAN+rVV10": 2.26, "HSE06-D3(BJ)": 2.23, "rev-vdW-DF2": 1.71, "RPBE": 0.37}}, {"quantity": "reaction energy before anything leaves, for a move to another site", "definition": "The energy of the path's end less that of the surface before the step.", "eV": {"r²SCAN+rVV10": 0.61, "HSE06-D3(BJ)": 0.52, "rev-vdW-DF2": 0.43, "RPBE": -0.11}}, {"quantity": "desorption energy of what leaves", "definition": "The energy of the products apart less that of the path's end. It includes the surface's relaxation afterwards, and no barrier to it was searched for.", "eV": {"r²SCAN+rVV10": 1.64, "HSE06-D3(BJ)": 1.71, "rev-vdW-DF2": 1.29, "RPBE": 0.47}}], "notes": ["Where two minima follow each other on the path, the saddle between them wasn't located. They can differ in conformation or in bonding.", "A separate search over sites and conformers found no product of this equation alone that lies more than 0.05 eV below this path's.", "No rate is given, since the barrier or the vibrations that were calculated don't support one."], "states": {"about": "All of these are r²SCAN+rVV10's, unless a key names another method. An atom's number is its place in the cell, and a bonded neighbour is any atom within about 1.3 times the sum of the covalent radii, which at a saddle can be a mere contact. Energies count from the surface before the step, with any arriving gas far away. An imaginary wavenumber is from DFT's curvature along a direction that the optimiser's model gave, so its size is roughly a lower limit. Stiff vibrations are the harmonic ones above 1300 cm⁻¹, of the atoms around the reacting bonds alone. A slab's gap and edges are those of the whole thin slab at its k-points, surface states and underside included, so they aren't the material's own. Where a molecule has no bound empty level, its LUMO is a state of its box. The dipole is the whole cell's, and is positive where its positive end is on top. Bader's charges are from VASP's smooth valence density, in basins that critic2 found, and in tests lay up to 0.23 e from those of our DFT code (about 6% of Si's, and 10% of H's). ", "in_order": [{"state": "the surface before the step", "is": "a minimum", "energy_eV": 0.0, "lengths_Å": {"Zn62–O74": 1.92, "Zn62–O80": 2.03, "Br94–In63": 2.7}, "stiff_vibrations_per_cm": [3768], "bonded_neighbours_Å": {"Zn62": "O74 1.92, O80 2.03, Br96 2.33, Br94 2.63", "In63": "O76 1.98, O68 2.06, O82 2.15, O72 2.43, Br94 2.70", "O74": "Ga70 1.86, Zn62 1.92, In64 2.17", "O80": "Ga45 1.89, Zn62 2.03, Zn73 2.03, Zn75 2.12", "Br94": "Zn62 2.63, In63 2.70"}, "bader_charges_e": {"Zn62": 1.15, "In63": 1.82, "O74": -1.29, "O80": -1.28, "Br94": -0.57}, "gap_eV": {"r²SCAN+rVV10": 1.79, "HSE06-D3(BJ)": 2.82}, "band_edges_from_the_vacuum_eV": {"r²SCAN+rVV10": {"highest_filled": -6.99, "lowest_empty": -5.2}, "HSE06-D3(BJ)": {"highest_filled": -7.74, "lowest_empty": -4.92}}, "dipole_e_Å": -1.12}, {"state": "the path's start", "is": "a minimum", "energy_eV": 0.0, "lengths_Å": {"Zn62–O74": 1.93, "Zn62–O80": 2.03, "Br94–In63": 2.7}}, {"state": "intermediate 1", "is": "a minimum", "energy_eV": 0.66, "lengths_Å": {"Zn62–O74": 2.11, "Zn62–O80": 2.02, "Br94–In63": 4.11}, "other_bonds_since_the_reactants": "Zn73–Br94 and O74–H95 formed, and O82–H95 parted"}, {"state": "saddle 1", "is": "a saddle", "energy_eV": 0.96, "lengths_Å": {"Zn62–O74": 3.0, "Zn62–O80": 1.97, "Br94–In63": 4.76}, "stiff_vibrations_per_cm": [3091], "bonded_neighbours_Å": {"Zn62": "O80 1.97, Br96 2.33, Br94 2.45", "In63": "O76 1.98, O82 2.03, O68 2.05, O72 2.30", "O74": "H95 1.00, Ga70 1.89, In64 2.22", "O80": "Ga45 1.90, Zn62 1.97, Zn75 2.08", "Br94": "Zn73 2.44, Zn62 2.45"}, "bader_charges_e": {"Zn62": 1.1, "In63": 1.81, "O74": -1.31, "O80": -1.27, "Br94": -0.52}, "gap_eV": {"r²SCAN+rVV10": 1.76, "HSE06-D3(BJ)": 2.66}, "dipole_e_Å": -1.41, "other_bonds_since_the_reactants": "Zn73–Br94 and O74–H95 formed, and Zn73–O80 and O82–H95 parted"}, {"state": "intermediate 2", "is": "a minimum", "energy_eV": 0.89, "lengths_Å": {"Zn62–O74": 3.34, "Zn62–O80": 2.08, "Br94–In63": 4.9}, "other_bonds_since_the_reactants": "Zn62–O66, Zn73–Br94 and O74–H95 formed, and Zn73–O80 and O82–H95 parted"}, {"state": "saddle 2", "is": "a saddle", "energy_eV": 0.92, "lengths_Å": {"Zn62–O74": 3.46, "Zn62–O80": 2.39, "Br94–In63": 4.87}, "stiff_vibrations_per_cm": [3290], "bonded_neighbours_Å": {"Zn62": "O66 2.04, Br96 2.35, Br94 2.37", "In63": "O76 1.97, O82 2.03, O68 2.05, O72 2.31", "O74": "H95 0.99, Ga70 1.88, In64 2.20", "O80": "Ga45 1.87, Zn75 2.08, Zn73 2.24", "Br94": "Zn62 2.37, Zn73 2.49"}, "bader_charges_e": {"Zn62": 1.11, "In63": 1.81, "O74": -1.31, "O80": -1.27, "Br94": -0.51}, "gap_eV": {"r²SCAN+rVV10": 1.7, "HSE06-D3(BJ)": 2.67}, "dipole_e_Å": -1.37, "other_bonds_since_the_reactants": "Zn62–O66, Zn73–Br94 and O74–H95 formed, and O82–H95 parted"}, {"state": "the path's end", "is": "a minimum", "energy_eV": 0.61, "lengths_Å": {"Zn62–O74": 4.15, "Zn62–O80": 3.83, "Br94–In63": 5.04}, "stiff_vibrations_per_cm": [3325], "bonded_neighbours_Å": {"Zn62": "O66 1.95, Br96 2.29, Br94 2.32", "In63": "O76 1.98, O82 2.03, O68 2.05, O72 2.30", "O74": "H95 0.99, Ga70 1.88, In64 2.26", "O80": "Ga45 1.80, Zn75 2.01, Zn73 2.02", "Br94": "Zn62 2.32, Zn73 2.62"}, "bader_charges_e": {"Zn62": 1.06, "In63": 1.81, "O74": -1.3, "O80": -1.27, "Br94": -0.51}, "gap_eV": {"r²SCAN+rVV10": 1.57, "HSE06-D3(BJ)": 2.67}, "dipole_e_Å": -1.13, "other_bonds_since_the_reactants": "Zn62–O66, Zn73–Br94 and O74–H95 formed, and O82–H95 parted"}, {"state": "the surface after the step", "is": "a minimum", "stiff_vibrations_per_cm": [3327], "bonded_neighbours_Å": {"In63": "O76 1.97, O82 2.03, O68 2.06, O72 2.29", "O74": "H95 0.99, Ga70 1.90, In64 2.32", "O80": "Ga45 1.80, Zn73 1.96, Zn75 2.01"}, "bader_charges_e": {"In63": 1.81, "O74": -1.31, "O80": -1.26}, "gap_eV": {"r²SCAN+rVV10": 1.67, "HSE06-D3(BJ)": 2.77}, "band_edges_from_the_vacuum_eV": {"r²SCAN+rVV10": {"highest_filled": -6.86, "lowest_empty": -5.19}, "HSE06-D3(BJ)": {"highest_filled": -7.69, "lowest_empty": -4.92}}, "dipole_e_Å": -1.14, "other_bonds_since_the_reactants": "O74–H95 formed, and Ga51–O68 and O82–H95 parted"}, {"state": "the leaving gas", "is": "a molecule of ZnBr₂", "bonded_neighbours_Å": {"Zn62": "Br96 2.19, Br94 2.19", "Br94": "Zn62 2.19"}, "bader_charges_e": {"Zn62": 0.93, "Br94": -0.46}, "homo_lumo_gap_eV": {"r²SCAN+rVV10": 5.26, "HSE06-D3(BJ)": 6.03}}]}, "structures": {"about": "Positions in Å of the reacting groups and the atoms that hold them, with the vacuum along +z. The minima and saddles are r²SCAN+rVV10's. The slab is periodic in its plane, so two bonded atoms may be printed a cell apart.", "the path's start": "Ga45 9.87 -1.53 13.20; Zn62 9.87 0.26 16.24; In63 12.85 2.72 16.23; In64 10.65 1.97 13.53; O66 6.93 -3.27 16.87; O68 12.39 1.45 14.68; Ga70 8.34 3.32 15.02; O72 12.15 4.52 14.77; Zn73 11.47 -2.68 15.86; O74 9.55 1.96 15.40; Zn75 12.57 -0.41 15.00; O76 14.70 3.40 16.47; O80 10.57 -1.11 14.92; O82 11.43 3.93 17.31; Br94 12.00 0.64 17.73; H95 10.77 3.43 17.79; Br96 8.43 -0.54 17.88", "saddle 1": "Ga45 9.87 -1.57 13.26; Zn62 9.57 -0.58 16.68; In63 12.85 2.92 16.17; In64 10.62 1.92 13.65; O66 7.70 -2.51 16.98; O68 12.21 1.39 14.97; Ga70 8.27 3.57 15.02; O72 12.17 4.62 14.77; Zn73 11.80 -2.67 16.45; O74 9.46 2.19 15.52; Zn75 12.41 -0.49 15.00; O76 14.74 3.38 16.48; O80 10.44 -1.18 15.02; O82 11.15 3.54 17.11; Br94 11.37 -1.10 18.26; H95 10.03 2.48 16.28; Br96 8.10 0.69 17.97", "saddle 2": "Ga45 9.93 -1.55 13.23; Zn62 9.30 -0.89 17.08; In63 12.84 2.91 16.19; In64 10.62 1.95 13.65; O66 7.88 -2.35 16.96; O68 12.21 1.40 14.96; Ga70 8.26 3.56 15.03; O72 12.14 4.60 14.78; Zn73 11.71 -2.64 16.30; O74 9.44 2.18 15.50; Zn75 12.33 -0.48 14.99; O76 14.75 3.36 16.48; O80 10.43 -1.33 15.02; O82 11.17 3.51 17.16; Br94 11.30 -1.21 18.30; H95 9.98 2.39 16.30; Br96 8.00 0.85 18.00", "the path's end": "Ga45 9.96 -1.54 13.12; Zn62 8.52 -1.09 18.02; In63 12.80 2.97 16.19; In64 10.59 1.94 13.68; O66 7.56 -2.50 17.07; O68 12.15 1.43 15.00; Ga70 8.23 3.56 15.05; O72 12.12 4.69 14.83; Zn73 11.51 -2.54 16.21; O74 9.35 2.15 15.57; Zn75 12.34 -0.45 14.96; O76 14.71 3.36 16.48; O80 10.59 -1.43 14.81; O82 11.12 3.57 17.17; Br94 10.82 -1.14 18.32; H95 9.93 2.39 16.33; Br96 7.11 0.68 18.41"}, "notes_on_the_results": {"doubts": ["Br94–In63 parted between the path's start and intermediate 1, where no saddle was located, so the saddles given are those of other parts of the step.", "Intermediate 1 lies 0.67 eV above the path's start. No path up to it was converged, so a higher saddle may lie there.", "By intermediate 1, O82–H95 parted too. The equation doesn't show that, and the energies include it."]}, "run_times": ["search for the lowest product with the learned potential PET-MAD and D3(BJ), 4 runs (95 to 97 atoms): 305 to 525 s each on 16 vCPUs (AMD EPYC).", "r²SCAN+rVV10 relaxation in VASP, with the learned potential PET-MAD choosing the steps, 15 runs (93 to 97 atoms): 811 to 3,017 s each on 32 vCPUs (AMD EPYC, Intel Xeon).", "r²SCAN+rVV10 single point in VASP, after a rough start in RPBE, 22 runs (93 to 97 atoms): 548 to 1,572 s each on 32 vCPUs (AMD EPYC).", "r²SCAN+rVV10 relaxation of a molecule in VASP, with the learned potential PET-MAD choosing the steps, 2 runs (2 to 3 atoms): 61 to 112 s each on 8 vCPUs (AMD EPYC).", "r²SCAN+rVV10 single point of a molecule in VASP, after a rough start in RPBE, 2 runs (2 to 3 atoms): 95 to 143 s each on 8 vCPUs (AMD EPYC).", "relaxations with the learned potential PET-MAD and D3(BJ) (97 atoms): 193 s on 8 vCPUs (AMD EPYC).", "search for the step's paths with the learned potential PET-MAD and D3(BJ) (97 atoms): 2,973 s on 16 vCPUs (AMD EPYC).", "starts for a second search with the learned potential PET-MAD and D3(BJ) (97 atoms): 209 s on 8 vCPUs (AMD EPYC).", "searches for saddles and their ends with a learned potential, and not DFT (97 atoms): 101 s on one shared H100.", "single points on a second search's paths with the learned potential PET-MAD and D3(BJ) (97 atoms): 94 s on 4 vCPUs (AMD EPYC).", "r²SCAN+rVV10 search for saddles and their ends in VASP, with the learned potential PET-MAD choosing the steps (97 atoms): 22,044 s on 32 vCPUs (Intel Xeon).", "first guesses at the step's saddles with the learned potential PET-MAD and D3(BJ) (97 atoms): 260 s on 16 vCPUs (AMD EPYC).", "relaxations with a learned potential, and not DFT (94 atoms): 11 s on one shared H100.", "checks of the proposed structures with the learned potential PET-MAD and D3(BJ) (97 atoms): 30 s on 8 vCPUs (AMD EPYC).", "rev-vdW-DF2 single point of a molecule in VASP, after a rough start in RPBE (3 atoms): 70 s on 8 vCPUs (Intel Xeon).", "RPBE single point of a molecule in VASP, after a rough start in RPBE (3 atoms): 25 s on 8 vCPUs (Intel Xeon).", "HSE06-D3(BJ) single point of a molecule in VASP, after a rough start in RPBE (3 atoms): 35 s on 8 vCPUs (Intel Xeon).", "rev-vdW-DF2 single point in VASP, after a rough start in RPBE, 5 runs (94 to 97 atoms): 496 to 2,344 s each on 16 vCPUs (AMD EPYC).", "RPBE single point in VASP, after a rough start in RPBE, 5 runs (94 to 97 atoms): 400 to 691 s each on 16 vCPUs (AMD EPYC).", "HSE06-D3(BJ) single point in VASP, after a rough start in RPBE, 5 runs (94 to 97 atoms): 907 to 1,817 s each on 32 vCPUs (AMD EPYC).", "r²SCAN+rVV10 force constants by finite differences in VASP, 5 runs (94 to 97 atoms): 9,513 to 13,337 s each on 32 vCPUs (AMD EPYC, Intel Xeon).", "r²SCAN+rVV10 force constants by finite differences in VASP (3 atoms): 754 s on 8 vCPUs (Intel Xeon)."]}